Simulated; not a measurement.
{"formula": "Na3TlAs2", "space_group": "Ibam", "property": "band gap", "method": {"name": "HSE06, without phonons or spin–orbit coupling, but for the values that name the coupling", "program": "dft", "known_error": "In our tests on 150 semiconductors to which it gave 1 to 4 eV, HSE06 missed the measured gap by 0.3 eV on average, and was up to about 1 eV too narrow in ionic ones."}, "notes": ["HSE06's band edges were sought on its k-mesh, at points where the ground state's bands lie at or near their edges, and where its own levels pointed to a narrower gap. So a place that symmetry doesn't fix is usually taken from those bands, and is only rough.", "The change that spin–orbit coupling makes to the gap is from HSE06 made self-consistent with it.", "Coordinates of k are in the reciprocal axes of the conventional cell."], "structure": {"cell": {"a": 6.755, "b": 13.457, "c": 7.458}, "sites": [["Na", "4a", 0, 0, 0.25], ["Na", "8g", 0, 0.2593, 0.25], ["Tl", "4d", 0.5, 0, 0], ["As", "8j", 0.2383, 0.132, 0]], "relaxed_in": "r²SCAN+rVV10", "starting_structure": "a calculated one from the Alexandria database"}, "values": {"band_gap_eV": 1.58, "gap_type": "indirect, but nearly direct", "valence_top_at": "near k = (0.51, 0, 0.39)", "conduction_bottom_at": "Γ", "least_direct_gap_eV": 1.6, "least_direct_gap_at": "Γ", "band_gap_with_spin_orbit_eV": 1.58, "least_direct_gap_with_spin_orbit_eV": 1.61}, "ground_state": {"method": "r²SCAN+rVV10", "program": "dft", "energy_above_hull_meV_per_atom": 55, "band_gap_eV": 1.27, "band_gap_with_spin_orbit_eV": 1.25, "magnetic_order": "none"}, "notes_on_the_results": {"notes": ["The remaining notes are on the crystal's structure and ground state.", "Another structure of this formula, one built by analogy with a form of Na₃AlAs₂, in space group Ibam too but with its atoms arranged differently, lies 7 meV per atom below the crystal."]}, "run_times": {"this_property": ["HSE06 single point with band energies, 2 runs (12 atoms): 9 s (16 k-points, bands at 1 k-point) and 26 s (48 k-points, bands at 5 k-points) on 16 vCPUs (Intel Xeon).", "HSE06+SOC single point with band energies (12 atoms, 16 k-points, bands at 1 k-point): 74 s on 32 vCPUs (Intel Xeon).", "Together these used 49 vCPU-minutes."]}}